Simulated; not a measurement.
{"formula": "BaGaAlTe4", "space_group": "P4/nbm", "property": "point defect", "of": {"defect": "K on Ba's site"}, "method": {"name": "DD-RSH-CAM supercell at one k-point, with the atoms held where r²SCAN+rVV10 left them after a search in PBEsol, and corrected for its size", "program": "VASP 6.6.1, with our DFT code for the band gap and the permittivities, and pydefect 0.10.1 for the correction", "known_error": "Four deep acceptors' levels were 0.4 to 1.2 eV deeper than measured."}, "notes": ["Charges from +1 to −1 were calculated, in a supercell of 56 atoms whose images lie 13.4 Å apart. There, at one mean-value k-point, away from Γ, VASP relaxed eight defect structures with PBEsol, and then, with r²SCAN+rVV10, the best at each charge that the defect held. A relaxation stops, often at its first step in the second functional, once it is predicted to gain under 4 meV more in the first or 8 meV in the second, and that gain is counted. One that runs out of steps may have up to 50 meV left. The size correction (after Kumagai and Oba) uses a static permittivity of 9.3 to 11.8 by axis.", "Only the nearest neighbours are listed, so longer bonds may be left out.", "A shallow level's depth isn't the hybrid's own, since the model takes its mass and permittivity from the study in r²SCAN.", "The remaining notes are on the crystal's structure and ground state.", "The gap in r²SCAN+rVV10 is typically 20 to 30% too narrow, by our tests.", "With spin–orbit coupling a gap in r²SCAN+rVV10 is usually too narrow, so it needn't be nearer the real one than the gap without."], "caution": "Some of these results are doubtful; see the notes after them.", "structure": {"origin_choice": 2, "cell": {"a": 8.511, "c": 6.724}, "sites": [["Ba", "2a", 0.25, 0.25, 0], ["Ga", "2c", 0.75, 0.25, 0], ["Al", "2d", 0.75, 0.25, 0.5], ["Te", "8m", 0.0812, 0.9188, 0.2525]], "relaxed_in": "r²SCAN+rVV10", "starting_structure": "a calculated one, made by putting other elements into a structure from the Materials Project or the Crystallography Open Database and relaxing it with the learned potential PET-OMat"}, "values": {"host_band_gap_eV": 2.0, "stable_charges": [0, -1], "transition_levels": [{"charges": "0/-1", "above_valence_band_eV": 0.07, "below_conduction_band_eV": 1.92, "kind": "shallow acceptor"}]}, "ground_state": {"method": "r²SCAN+rVV10", "program": "our DFT code", "energy_above_hull_meV_per_atom": 0, "magnetic_order": "none"}, "notes_on_the_results": {"notes": ["VASP then ran DD-RSH-CAM on two of the defect's structures and on the perfect cell, with the atoms held. Those are the states that were stable in r²SCAN or might become so, and the hybrid hasn't tested any other charge. The valence-band top is the perfect cell's highest level, moved by r²SCAN's step from its k-point to the true top, and the gap of 2.0 eV is DD-RSH-CAM's by our DFT code. These values leave out spin–orbit coupling, which narrows the ground state's gap by 0.25 eV. DD-RSH-CAM's share of exact exchange falls from 100% at short range to 15% at long range, which is the inverse of the crystal's electronic permittivity, and is half way between at 0.4 Å.", "As the Fermi level rises through the gap, the defect's charge goes from 0 to −1. (0/−1) is shallow: no deeper state of its hole was found, and a hydrogen-like model with a calculated band mass of 0.56 free-electron masses binds it by roughly 0.074 eV. No positive state was found to be stable in the gap.", "Counting from the valence-band top, the study from r²SCAN+rVV10's energies, in HSE06's gap of 1.7 eV, has (0/−1) shallow, about 0.074 eV from the valence-band top by a hydrogen-like model.", "At a charge of −1, it has 8 Te at 3.58 Å and 4 Ga at 4.24 Å, where Ba had 8 Te at 3.59 Å and 4 Ga at 4.26 Å.", "In DD-RSH-CAM some of the charge is in a band at a charge of 0, so that state is left out.", "These further numbers aren't settled. A state at a charge of 0 isn't counted, since some of the charge is in a band. If it is counted, then by DD-RSH-CAM's own states, at 0 and −1, (0/−1) lies 0.26 eV above the valence-band top. The energy of so spread a hole depends on the cell. At its one k-point, the perfect crystal's highest filled level lies 0.14 eV below the valence-band top, and the hole gains up to 0.21 eV by exchange with itself."]}, "run_times": {"this_property": ["Our DFT code, r²SCAN DFPT permittivity and Born charges with their ground state (14 atoms, 54 k-points, further k-points of its own for the field's response): 64 s on 16 vCPUs (AMD EPYC).", "Our DFT code, RPA@r²SCAN dielectric matrix at one q-point with its ground state (14 atoms, 2 k-points, 2,032 empty bands, 150 eV screening cutoff): 63 s on 16 vCPUs (AMD EPYC).", "Our DFT code, DD-RSH-CAM single point (14 atoms, 36 k-points): 2.0 min on 16 vCPUs (AMD EPYC).", "Our DFT code, DD-RSH-CAM's screened stand-in single point with band energies (14 atoms, 36 k-points, bands at 1 k-point): 3.7 min on 16 vCPUs (Intel Xeon).", "Our DFT code, r²SCAN single point, 2 runs (14 atoms): 13 s (24 k-points) and 21 s (72 k-points) on 4 vCPUs (AMD EPYC).", "Our DFT code, r²SCAN single point with band energies (14 atoms, 24 k-points, bands at 34 k-points): 16 s on 16 vCPUs (AMD EPYC).", "Our DFT code, r²SCAN single point with band energies, 2 runs (14 atoms, 24 k-points): 19 s (bands at 11 k-points) and 19 s (bands at 8 k-points) on 4 vCPUs (AMD EPYC).", "Our DFT code, HSE06 single point with band energies (14 atoms, 36 k-points, bands at 1 k-point): 3.0 min on 16 vCPUs (AMD EPYC).", "Our DFT code, r²SCAN single point with band energies (14 atoms, 54 k-points, bands at 4 k-points): 16 s on 4 vCPUs (AMD EPYC).", "Our DFT code, r²SCAN DFPT Γ-point phonons, permittivity and Born charges with their ground state (14 atoms, 54 k-points, further k-points of its own for the field's response): 78 s on 16 vCPUs (AMD EPYC).", "pydefect, finite-size charge corrections, 9 runs: 2 to 3 s each on 4 vCPUs, summing to 24 s.", "Its runs, timed or not, include those on the perfect crystal, and the semilocal search for the defect's structures."]}}